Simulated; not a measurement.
{"series": "cyclo[C(CF3)CHC(CF3)OSiO]*, on the clean faces of conductors", "what_changes": "the face", "about": "These values are gathered from the members' own records, and the series may have further members that aren't given here. A pair of members is compared in the methods that have both. The methods disagree on it if two put it in opposite orders, each by more than any stated margin, and it's otherwise too close to tell if one is within that margin. Signs are counted likewise. A percentage is null where the mean size is within the margin. Agreement between methods doesn't show that they're right.", "quantities": [{"quantity": "the energy of 6 HF(g) + 5 CH4(g) + 2 H2O(g) + SiH4(g) → cyclo[C(CF3)CHC(CF3)OSiO]* + 16.5 H2(g), in eV", "methods_and_checks": ["Plane-wave PAW DFT. rev-vdW-DF2 made the structures and vibrations, from starts that learned potentials proposed, and r²SCAN+rVV10, optB88-vdW and RPBE are single points on those structures. optB88-vdW is close kin to rev-vdW-DF2, so their agreement shows little, and RPBE has no dispersion, so it binds large fragments too weakly. A star marks what is adsorbed. Each fragment is alone in its cell on a clean face, where a film that grows is crowded and rough. Energies are electronic, with no zero-point energy unless they say so. Against 9 binding energies of H, O and small molecules on Ru, Rh and Ir, derived from measurements, the mean absolute error was 0.33 eV (29% of the mean size) in rev-vdW-DF2, 0.49 (43%) in r²SCAN+rVV10, 0.33 (29%) in optB88-vdW and 0.29 (25%) in RPBE. In rev-vdW-DF2, all of them were too strong. RPBE's error is mostly that of NH₃ and two alkanes, which it binds too weakly or not at all. In rev-vdW-DF2, 7 differences between them of over 0.2 eV (0.61 on average) were 25% off, and 100% had the right sign. So rev-vdW-DF2 missed our pass mark (0.2 eV and 25%, with differences under 50% off and 85% right in sign). Trends between faces are barely tested. No measured case had a halogen, a precursor or a large ligand, or was on Mo or a compound."], "members": [{"member": "Cu(111)", "rev-vdW-DF2": 8.38, "r²SCAN+rVV10": 8.85, "optB88-vdW": 8.07, "RPBE": 11.02}, {"member": "Ir(111)", "rev-vdW-DF2": 6.37, "r²SCAN+rVV10": 6.55, "optB88-vdW": 6.11, "RPBE": 9.96}, {"member": "Ir(211)", "rev-vdW-DF2": 4.92, "r²SCAN+rVV10": 4.95, "optB88-vdW": 4.79, "RPBE": 8.6}, {"member": "Rh(111)", "rev-vdW-DF2": 6.47, "r²SCAN+rVV10": 6.72, "optB88-vdW": 6.17, "RPBE": 10.04}, {"member": "Rh(211)", "rev-vdW-DF2": 5.12, "r²SCAN+rVV10": 5.25, "optB88-vdW": 4.96, "RPBE": 8.81}], "agreement": {"margin": 0.05, "all methods but RPBE": {"on_each_member's_sign": {"agree": 5, "disagree": 0}, "on_each_pair's_order": {"agree": 10, "disagree": 0}}, "all methods": {"on_each_member's_sign": {"agree": 5, "disagree": 0}, "on_each_pair's_order": {"agree": 10, "disagree": 0}}, "r²SCAN+rVV10 against rev-vdW-DF2": {"on_each_member's_sign": {"agree": 5, "disagree": 0}, "on_each_pair's_order": {"agree": 10, "disagree": 0}, "mean_difference": 0.212, "mean_absolute_difference_as_percent_of_the_mean_size": 3.4, "mean_absolute_difference_in_changes_between_members_as_percent_of_their_mean_size": 12.1}, "optB88-vdW against rev-vdW-DF2": {"on_each_member's_sign": {"agree": 5, "disagree": 0}, "on_each_pair's_order": {"agree": 10, "disagree": 0}, "mean_difference": -0.232, "mean_absolute_difference_as_percent_of_the_mean_size": 3.7, "mean_absolute_difference_in_changes_between_members_as_percent_of_their_mean_size": 6.0}, "RPBE against rev-vdW-DF2": {"on_each_member's_sign": {"agree": 5, "disagree": 0}, "on_each_pair's_order": {"agree": 10, "disagree": 0}, "mean_difference": 3.43, "mean_absolute_difference_as_percent_of_the_mean_size": 54.9, "mean_absolute_difference_in_changes_between_members_as_percent_of_their_mean_size": 26.7}}}]}